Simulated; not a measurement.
{"formula": "Co2B", "space_group": "I4/mcm", "property": "phonon spectrum", "method": {"name": "harmonic phonons by finite displacements in r²SCAN", "program": "The DFT code for the forces and phonopy 4.13 for the interpolation, with our own scripts for the force constants and sums", "known_error": "In our tests on crystals that r²SCAN makes magnetic metals, the highest optical frequency at Γ, without any longitudinal shift, was typically 4% from the measured one and at worst 19% (12 crystals), but it gave a stable ferromagnet (hcp Co) a large imaginary mode in two programs."}, "notes": ["The force constants are from frozen waves at 4 distinct wavevectors, on a superlattice that is at least 8 Å across.", "The electrons are smeared by 0.15 eV, which weakens any anomaly that comes from the Fermi surface.", "On a superlattice under 10 Å across the displacements may be off by 5% or more, since it has few of the long waves on which they rest.", "The sums over the modes are given whether or not the crystal survives to each temperature, and leave out anharmonicity, thermal expansion, the electrons' part and the spins' part.", "The k-points can move a metal's low modes far: in our tests a denser mesh raised one by half in one metal, and made a large imaginary one real in another.", "The spectrum is that of this magnetic state, and weak moments that the real metal lacks could hide an instability.", "An instability that the Fermi surface causes between the calculated wavevectors could be missed, as could a weak one to a uniform strain.", "The Debye temperature is that of a Debye spectrum with the same mean frequency, and can lie far from the usual one, which rests on the sound waves.", "The dispersion's lines are in the reciprocal axes of the conventional cell, and run from Γ up to the wave that doubles the primitive cell. A point with * is interpolated, which is least sure for the lowest branches, and can make a real mode imaginary. On a superlattice under 10 Å across, a low mode with * can be off by half or more, as one was in our test of HfVGe.", "Wavevectors q are in the reciprocal axes of the conventional cell.", "The remaining notes are on the crystal's structure and ground state.", "r²SCAN puts the magnetic metals Cr, Fe and Co too low in energy beside many of their compounds, so one that has been made can seem unstable, most of all where that element is among its competing phases.", "r²SCAN can give a metal moments that are too large, or that the real one lacks, and can choose the wrong order."], "values": {"has_imaginary_modes": false, "highest_frequency_cm-1": 551, "optical_frequencies_at_gamma_cm-1": [151, 210, 224, 245, 245, 274, 295, 295, 300, 381, 438, 520, 520, 527, 527], "frequencies_at_zone_boundary_cm-1": {"q = (1/2, 1/2, 0)": [113, 150, 172, 175, 181, 220, 234, 263, 268, 282, 290, 315, 392, 450, 521, 529, 550, 551], "q = (1/2, 0, 1/2)": [153, 153, 189, 189, 220, 220, 236, 236, 280, 280, 299, 299, 428, 428, 525, 525, 533, 533], "q = (0, 0, 1)": [177, 177, 185, 185, 189, 220, 236, 236, 300, 303, 318, 336, 428, 453, 532, 532, 537, 537]}, "dispersion_cm-1": {"(ζ, 0, 0)": {"ζ = 0": [0, 0, 0, 151, 210, 224, 245, 245, 274, 295, 295, 300, 381, 438, 520, 520, 527, 527], "ζ = 1/4*": [67, 71, 126, 151, 209, 216, 235, 241, 283, 295, 296, 301, 384, 441, 524, 524, 529, 531], "ζ = 1/2*": [125, 131, 163, 198, 203, 214, 218, 247, 279, 296, 297, 315, 395, 447, 530, 531, 534, 537], "ζ = 3/4*": [163, 174, 179, 183, 192, 214, 231, 255, 289, 300, 309, 330, 416, 451, 532, 533, 537, 538], "ζ = 1": [177, 177, 185, 185, 189, 220, 236, 236, 300, 303, 318, 336, 428, 453, 532, 532, 537, 537]}, "(ζ, ζ, 0)": {"ζ = 0": [0, 0, 0, 151, 210, 224, 245, 245, 274, 295, 295, 300, 381, 438, 520, 520, 527, 527], "ζ = 1/8*": [48, 49, 92, 149, 210, 219, 241, 242, 278, 295, 298, 298, 382, 440, 520, 524, 527, 530], "ζ = 1/4*": [92, 97, 139, 170, 208, 211, 229, 237, 283, 293, 293, 306, 386, 444, 521, 528, 535, 538], "ζ = 3/8*": [122, 129, 140, 190, 204, 220, 225, 240, 282, 285, 291, 312, 390, 448, 521, 529, 546, 547], "ζ = 1/2": [113, 150, 172, 175, 181, 220, 234, 263, 268, 282, 290, 315, 392, 450, 521, 529, 550, 551]}, "(0, 0, ζ)": {"ζ = 0": [0, 0, 0, 151, 210, 224, 245, 245, 274, 295, 295, 300, 381, 438, 520, 520, 527, 527], "ζ = 1/4*": [75, 75, 130, 181, 207, 228, 240, 240, 273, 287, 287, 309, 397, 437, 517, 517, 529, 529], "ζ = 1/2*": [135, 135, 200, 213, 221, 221, 240, 245, 267, 267, 283, 322, 429, 433, 519, 519, 531, 531], "ζ = 3/4*": [172, 172, 193, 194, 194, 223, 245, 245, 272, 295, 320, 321, 430, 449, 527, 527, 534, 534], "ζ = 1": [177, 177, 185, 185, 189, 220, 236, 236, 300, 303, 318, 336, 428, 453, 532, 532, 537, 537]}}, "density_of_states": {"bin_width_cm-1": 40, "percent_of_modes": [0, 1, 2, 8, 12, 19, 9, 16, 1, 2, 6, 3, 1, 22]}, "mean_frequency_cm-1": 316, "mean_frequency_by_element_cm-1": {"Co": 238, "B": 472}, "debye_temperature_of_the_mean_frequency_K": 606, "widest_gap_cm-1": 64, "branch_groups": [{"branches": 12, "range_cm-1": [0, 336], "kinetic_energy_percent": {"Co": 96}}, {"branches": 2, "range_cm-1": [381, 453], "kinetic_energy_percent": {"B": 85, "Co": 15}}, {"branches": 4, "range_cm-1": [517, 551], "kinetic_energy_percent": {"B": 94}}], "zero_point_energy_meV_per_atom": 58.7, "vibrational_free_energy_meV_per_atom": {"50 K": 59, "100 K": 58, "200 K": 49, "298 K": 33, "600 K": -55, "1000 K": -228}, "vibrational_entropy_J_per_K_mol_atoms": {"50 K": 0.5, "100 K": 3.7, "200 K": 12.2, "298 K": 19.6, "600 K": 35.1, "1000 K": 47.4}, "isochoric_heat_capacity_J_per_K_mol_atoms": {"50 K": 1.8, "100 K": 8.0, "200 K": 16.5, "298 K": 20.3, "600 K": 23.6, "1000 K": 24.4}, "isochoric_specific_heat_at_298_K_J_per_g_K": 0.473, "mean_on_site_force_constant_N_per_m": {"Co": 216, "B": 148}, "rms_displacement_along_one_axis_at_298_K_Å": {"Co": 0.058, "B": 0.077}, "rms_displacement_along_one_axis_at_0_K_Å": {"Co": 0.037, "B": 0.061}, "rms_displacement_by_axis_at_298_K_Å": {"Co": {"c": 0.057, "perpendicular to c": 0.059}, "B": {"c": 0.091, "perpendicular to c": 0.068}}}, "measured": ["Measured: heat capacity 58.98 J/(mol K) (298 K).", "Measured: standard entropy 59.9 J/(mol K) (298 K).", "Measured: standard entropy 59.9 J/(mol K), or 20 J/(K·mol of atoms) (298 K)."], "structure": {"cell": {"a": 4.925, "c": 4.256}, "sites": [["Co", "8h", 0.1688, 0.6688, 0], ["B", "4a", 0, 0, 0.25]], "relaxed_in": "r²SCAN", "starting_structure": "a measured one from the Crystallography Open Database"}, "ground_state": {"method": "r²SCAN", "program": "dft", "energy_above_hull_meV_per_atom": 9, "magnetic_order": "ferromagnetic"}, "notes_on_the_results": {"notes": ["The zone's boundary is listed only where a wave doubles the cell. The softest mode there has 71% of its kinetic energy on Co and 29% on B. B moves furthest.", "The forces are those of its calculated ferromagnetic order at 0 K."]}, "run_times": {"this_property": ["r²SCAN single point (6 atoms, 12×12×12 k-mesh, spin-polarised): 35 s on 4 vCPUs (AMD EPYC).", "r²SCAN single point, 14 runs (spin-polarised): from 71 s (6 atoms, 12×12×12 k-mesh) to 4.4 min (12 atoms, 864 k-points) on 16 vCPUs, summing to 41 min.", "phonopy, phonon spectrum and thermal properties from given force constants (6 atoms): 2 s on 4 vCPUs (Intel Xeon).", "phonopy, phonon density of states from given force constants (6 atoms): 1 s on 4 vCPUs (Intel Xeon).", "phonopy, phonon dispersion from given force constants (6 atoms): 2 s on 4 vCPUs (Intel Xeon).", "Together these used 11 vCPU-hours."]}}